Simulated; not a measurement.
{"formula": "KCe2Br7", "space_group": "Cmmm", "property": "relaxed structure and formation energy", "method": {"name": "r²SCAN+U (U = 1 eV on Ce)", "program": "dft", "known_error": "On oxides and halides of Ce and uranium in our tests, it missed measured formation enthalpies by 0.04 eV per atom on average."}, "notes": ["The hull is built from a list of measured and predicted phases of these elements, in the same method. Most of those were relaxed by a learned potential and then loosely by DFT, which in a few left the potential's cell as it was.", "The energies of the metals with a U, and of O₂, F₂ and Cl₂, each have a shift that is fitted to measured formation enthalpies.", "A label such as Br1 counts that element's sites, in the structure's order.", "The formation energy is relative to bcc K, Ce's fitted energy and solid Br₂.", "Our list of phases has no other structure of this formula, so none was compared.", "The electrons with a U may settle in several states, and this is the lowest that a search found in this cell. The moment on Ce is the spin alone, without the orbital moment, which opposes the spin and is usually larger.", "Its gap is called direct or indirect in the zone of the magnetic cell, which is twice as large as the crystal's primitive cell and folds its bands.", "In our tests on UO₂, CeO₂ and CeF₃, the gap in r²SCAN+U was about 1 to 3 eV too narrow (against the measured gaps in Chen and Kaltsoyannis, J. Phys. Chem. C 126, 11426, 2022; Lukens et al., Chemical Science, 2023; and Itoh et al., Journal of Luminescence, 2009).", "r²SCAN+U can choose the wrong magnetic order, or give one to a crystal that really has none."], "caution": "Some of these results are doubtful; see the notes after them.", "values": {"formation_energy_eV_per_atom": -2.142, "energy_above_hull_meV_per_atom": 70, "band_gap_eV": 2.05, "gap_is_direct": true, "least_direct_gap_eV": 2.05, "density_g_per_cm3": 3.67, "volume_Å3_per_atom": 39.72, "magnetic_order": "antiferromagnetic", "kind_of_order_is_decided_in_this_method": false, "net_moment_μB_per_formula_unit": 0.0, "dimensions_of_bonding": 3, "is_polar": false, "nearest_neighbours_Å": {"Ce–Br": 2.91, "K–Br": 3.93}, "neighbours": {"K": "10 Br (8 at 3.93 and 2 at 4.16 Å)", "Ce": "7 Br at 2.91 to 3.05 Å [CeBr₇ pentagonal bipyramid]", "Br1": "2 Ce at 2.94 Å (180° apart)", "Br2": "2 Ce at 2.91 Å (170° apart) and 1 K at 4.16 Å", "Br3": "2 Ce at 2.99 and 3.05 Å (108° apart) and 2 K at 3.93 Å"}, "lowest_mixture_of_other_formulas": [{"formula": "CeBr3", "space_group": "P6_3/m", "share_of_atoms": 0.6, "formation_energy_eV_per_atom": -2.246, "structure_is_from": "the Materials Project"}, {"formula": "K2CeBr5", "space_group": "Pnma", "share_of_atoms": 0.4, "formation_energy_eV_per_atom": -2.16, "structure_is_from": "the Materials Project"}], "energy_above_that_mixture_meV_per_atom": 70}, "structure": {"cell": {"a": 9.311, "b": 14.723, "c": 5.795}, "sites": [["K", "2a", 0, 0, 0], ["Ce", "4j", 0, 0.3002, 0.5], ["Br", "2c", 0.5, 0, 0.5], ["Br", "4i", 0, 0.2826, 0], ["Br", "8q", 0.1883, 0.1354, 0.5]], "relaxed_in": "r²SCAN+U (U = 1 eV on Ce)", "before_relaxation": {"source": "a calculated one from the Alexandria database", "space_group": "Cmmm", "cell": {"a": 9.318, "b": 14.781, "c": 5.807}, "sites": [["K", "2a", 0, 0, 0], ["Ce", "4j", 0, 0.301, 0.5], ["Br", "2c", 0.5, 0, 0.5], ["Br", "4i", 0, 0.2866, 0], ["Br", "8q", 0.1878, 0.136, 0.5]]}}, "notes_on_the_results": {"notes": ["DFT reaches this structure both by itself and after a learned potential has taken the relaxation's first steps. No distortion of lower symmetry was looked for, except any that an order of spins or orbitals brings, so the crystal may be unstable against one.", "The lowest orders that were compared lie within 1 meV per magnetic atom of each other, so in this method the crystal would order only below about 10 K, if at all, unless other pairs of spins couple more strongly.", "Through its 7 Br, Ce shares edges with 2 Ce, and corners with 3 Ce. That count leaves out K.", "The magnetic order is undecided, since the lowest states are too close to rank with confidence.", "The gap depends on the order: in r²SCAN+U and on the same k-points, another state, with a net moment of 2.0 μB per formula unit, has a gap that is 0.14 eV narrower.", "Occupations of the f shells' natural orbitals, out of 1 for each spin, with U = 1 eV on Ce: Ce, majority 1.00, 0.03 × 2, 0.02 × 2, 0.01, 0.00 and minority 0.02 × 3, 0.01 × 2, 0.00 × 2."]}, "run_times": {"relaxation_and_ground_state": ["The learned potential PET-MAD, first guess at the structure, which DFT may not use (10 atoms): 11 s on 4 vCPUs (Intel Xeon).", "r²SCAN+U single point, 17 runs: from 14 s (10 atoms, 24 k-points, light settings) to 41 s (10 atoms, 24 k-points, spin-polarised) on 4 vCPUs, summing to 6.7 min.", "r²SCAN+U single point, 4 runs (20 atoms, 16 k-points, spin-polarised, light settings): 25 to 35 s each on 16 vCPUs (Intel Xeon), summing to 2.0 min.", "r²SCAN+U search for the lowest filling of the orbitals, 3 runs (spin-polarised, light settings): from 14 s (20 atoms, 4 k-points) to 47 s (10 atoms, 9 k-points) on 4 vCPUs, summing to 86 s.", "r²SCAN+U relaxation, 2 runs (10 atoms, 24 k-points, spin-polarised): 30 s (2 steps) and 69 s (8 steps) on 4 vCPUs (AMD EPYC).", "r²SCAN+U relaxation, 2 runs (spin-polarised, 2 steps): 83 s (20 atoms, 48 k-points) and 2.3 min (10 atoms, 96 k-points) on 16 vCPUs (Intel Xeon).", "r²SCAN+U single point with band energies, 2 runs (20 atoms, 48 k-points, spin-polarised): 65 s (bands at 51 k-points) and 83 s (bands at 40 k-points) on 16 vCPUs (Intel Xeon).", "Together these used 2.8 vCPU-hours."]}}